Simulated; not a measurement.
{"formula": "ZrIrZn", "space_group": "Cmcm", "property": "plasma frequency and Fermi velocity", "method": {"name": "r²SCAN", "program": "The DFT code and BoltzTraP2 26.3.1", "known_error": "In our tests on 28 metals, its plasma frequencies missed the measured ones by 13% in the median and were mostly too high, most of all in the magnets Fe and FeSn, at 1.7 and 2.6 times the measured."}, "notes": ["BoltzTraP2 interpolated the bands from 345 irreducible k-points. The sums over the Fermi surface are at 300 K, without spin–orbit coupling. The plasma frequency is Drude's, unscreened. All electrons are taken to have one mean free path λ, which isn't calculated. Correlations that make electrons heavier are left out."], "structure": {"cell": {"a": 4.204, "b": 9.321, "c": 5.219}, "sites": [["Zr", "4c", 0, 0.2857, 0.25], ["Ir", "4c", 0, 0.6003, 0.25], ["Zn", "4a", 0, 0, 0]], "relaxed_in": "r²SCAN", "starting_structure": "a calculated one from the Alexandria database"}, "values": {"plasma_frequency_eV": 4.97, "rms_fermi_velocity_1e5_m_per_s": 6.71, "resistivity_times_mean_free_path_1e-16_ohm_m2": 14.3, "lowest_plasma_frequency_eV": 3.55, "highest_plasma_frequency_eV": 6.03, "resistivity_times_mean_free_path_along_best_axis_1e-16_ohm_m2": 10.8, "resistivity_times_mean_free_path_along_worst_axis_1e-16_ohm_m2": 25.7}, "ground_state": {"method": "r²SCAN", "program": "dft", "energy_above_hull_meV_per_atom": 0, "magnetic_order": "none"}, "notes_on_the_results": {"notes": ["The plasma frequency is 6.03 eV along a, 5.01 along c and 3.55 along b, with a root mean square of 4.97. On their own k-mesh, these sums have 0.36 states per eV and atom at the Fermi level.", "The resistivity times λ is 10.8 × 10⁻¹⁶ Ω m² along a, 12.8 along c and 25.7 along b, with a harmonic mean of 14.3."]}, "run_times": {"this_property": ["r²SCAN single point with band energies (6 atoms, 480 k-points, bands at 136 k-points): 19 s on 4 vCPUs (AMD EPYC).", "r²SCAN single point with band energies, 2 runs (6 atoms, 480 k-points): 11 s (bands at 345 k-points) and 13 s (bands at 320 k-points) on 16 vCPUs.", "BoltzTraP2, band interpolation and Boltzmann transport, 2 runs (6 atoms): 10 s (5 bands, 136 irreducible k-points) and 12 s (6 bands, 345 irreducible k-points) on 4 vCPUs (AMD EPYC).", "Together these used 9.1 vCPU-minutes."]}}